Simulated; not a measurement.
{"formula": "Cs2Zn3PuF12", "space_group": "R-3m", "property": "refractive index and optical absorption", "method": {"name": "r²SCAN by independent particles, moved to HSE06's gap, without excitons, local fields, phonons or spin–orbit coupling", "program": "dft", "known_error": "We have no test on magnets, and in our tests on 54 other crystals with direct gaps over 1.2 eV, it missed the refractive index measured below the gap by 3% on average."}, "notes": ["Spin–orbit coupling, which is left out, splits a partly filled f shell, and may change the gap and this spectrum markedly.", "The onsets share the error of HSE06's gap. We have no test on such magnets, and in our tests on four magnetic dioxides of actinides HSE06 missed the measured gap by 0.3 eV on average.", "The remaining notes are on the crystal's structure and ground state.", "A partly filled 5f shell has several states in r²SCAN, and a calculation can end in one that is up to 0.1 eV per atom above the lowest, with another gap and another ranking of the magnetic orders.", "r²SCAN puts the filled 5f levels of plutonium too high and the empty ones too low, so the real gap may be much wider than r²SCAN's, as it was by 1.5 to 2 eV in our tests of three dioxides.", "r²SCAN can choose the wrong magnetic order, or give one to a crystal that really has none."], "caution": "Some of these results are doubtful; see the notes after them.", "structure": {"cell": {"a": 7.54, "c": 18.131}, "sites": [["Cs", "6c", 0, 0, 0.3951], ["Zn", "9d", 0.5, 0, 0.5], ["Pu", "3a", 0, 0, 0], ["F", "18h", 0.1271, 0.8729, 0.1634], ["F", "18h", 0.1527, 0.8473, 0.9503]], "relaxed_in": "r²SCAN", "starting_structure": "a calculated one from the Alexandria database"}, "values": {"refractive_index_at_long_wavelengths": 1.52, "electronic_permittivity": 2.31, "refractive_index_at_589_nm": 1.53, "refractive_index_at_589_nm_by_polarisation": {"across c": 1.54, "along c": 1.51}, "birefringence_at_long_wavelengths": 0.028, "birefringence_at_589_nm": 0.029, "abbe_number": 56, "onset_of_direct_absorption_at_1_per_μm_eV": 4.19, "onset_above_band_gap_eV": 1.22, "onset_of_direct_absorption_at_10_per_μm_eV": 5.8, "direct_absorption_at_589_nm_per_μm": 0, "efficiency_of_an_ideal_solar_cell_0.5_μm_thick_by_direct_absorption_percent": 0.4}, "ground_state": {"method": "r²SCAN", "program": "dft", "energy_above_hull_meV_per_atom": 35, "magnetic_order": "ferromagnetic", "kind_of_order_is_decided_in_this_method": false}, "notes_on_the_results": {"notes": ["Every transition is moved up by 1.90 eV, which makes the least direct gap 2.98 eV, as in HSE06. That is also its band gap, to within 0.02 eV.", "The transition across r²SCAN's least direct gap, at Γ, is forbidden or nearly so: its Kane energy 2|p|²/m is under 0.01 eV. No transition at that point up to 3.0 eV higher has a mean Kane energy of 1 eV.", "Direct absorption that is under 1 per μm, but can still matter in a thick piece, begins at the least direct gap of 2.98 eV.", "The polarisations' onsets lie close together: their spread, from where one reaches 1 per μm to where all do, is 0.05 eV.", "Up to 10 eV, the mean ε₂, smoothed by 0.1 eV, has peaks of 0.25 at 4.8 eV, 0.36 at 5.8 eV, 0.67 at 8.1 eV and 1.7 at 9.2 eV.", "Sunlight (AM1.5G) offers 2.1 mA/cm² above the band gap of 2.96 eV, of which a film 500 nm thick on a mirror, with no reflection at its front, absorbs 0.2. With only the radiative loss of a perfect absorber with that gap, a film's efficiency would be 0.4%. That is as uncertain as the absorption near the edge.", "The shift exceeds the gap that it corrects, so the strength of the absorption near the edge is uncertain. Where that absorption is strong, the index is uncertain too, even at long wavelengths. In a magnet one shift for all transitions is crude, and those within an ion's own shell, which colour many such crystals, are missing. With Pu, spin–orbit coupling could lower the edge by anything from almost nothing to about 1.2 eV, and no value from this spectrum is corrected for that. If p, d or f levels of Pu form a band edge, spin–orbit coupling mixes them, which can brighten a weak or forbidden transition, though not one that parity forbids. r²SCAN misplaces the f levels of Pu, so the transitions from or to them are unreliable.", "The remaining notes are on the crystal's structure and ground state.", "The ground state's moments on plutonium are the spins alone, without the orbital moments that spin–orbit coupling brings. The real moments on plutonium, and their order, may be quite different, or they may vanish.", "The magnetic order is undecided, since the lowest states are too close to rank with confidence. The spins lie 7.4 Å or more apart and hardly couple, so they would be paramagnetic at all but the lowest temperatures."]}, "run_times": {"this_property": ["HSE06 single point with band energies, 2 runs (18 atoms, 3×3×3 k-mesh, bands at 3 k-points, spin-polarised): 2.5 to 5.2 min each on 16 vCPUs (Intel Xeon).", "PBEsol+U single point, 2 runs (18 atoms, 2×2×2 k-mesh, spin-polarised): 16 to 31 s each on 4 vCPUs (Intel Xeon).", "PBEsol+U search for the lowest filling of the orbitals (18 atoms, 2×2×2 k-mesh, spin-polarised, light settings): 71 s on 4 vCPUs (Intel Xeon).", "r²SCAN single point with independent-particle optics, 2 runs (18 atoms, 128 k-points, spin-polarised): 53 s (1 k-point for the optics, 37 empty bands) and 7.3 min (73 empty bands, k·p interpolation between the k-points) on 16 vCPUs.", "Together these used 4.4 vCPU-hours."]}}